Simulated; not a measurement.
{"formula": "CoNi7", "space_group": "Fm-3m", "property": "magnetocrystalline anisotropy and orbital moments", "method": {"name": "r²SCAN with spin–orbit coupling, by second variation with a local stand-in for r²SCAN's exchange–correlation kernel in the spins' response", "program": "dft", "known_error": "We haven't tested its orbital moments against measurements."}, "notes": ["Orbital moments are means over a site's atoms, within atomic spheres, in second variation, and positive where parallel to the atom's spin.", "The finest k-mesh has 432 points, with 58 empty bands and a smearing of 0.1 eV.", "An element's sites are numbered as they come in the structure.", "The remaining notes are on the crystal's structure and ground state.", "r²SCAN puts the magnetic metals Cr, Fe and Co too low in energy beside many of their compounds, so one that has been made can seem unstable, most of all where that element is among its competing phases.", "r²SCAN can give a metal moments that are too large, or that the real one lacks, and can choose the wrong order."], "values": {"anisotropy_constant_MJ_per_m3": null, "spin_magnetisation_T": 0.95, "orbital_moments_μB": {"spins along a": {"Co": 0.081, "Ni1": 0.049, "Ni2": 0.047}}}, "structure": {"cell": {"a": 6.967}, "sites": [["Co", "4a", 0, 0, 0], ["Ni", "4b", 0.5, 0.5, 0.5], ["Ni", "24d", 0, 0.25, 0.25]], "relaxed_in": "r²SCAN", "starting_structure": "a calculated one from the Alexandria database"}, "ground_state": {"method": "r²SCAN", "program": "dft", "energy_above_hull_meV_per_atom": 11, "magnetic_order": "ferromagnetic"}, "notes_on_the_results": {"notes": ["Spin–orbit coupling is added to the collinear state by second variation. In r²SCAN the spin moments within atomic spheres are Co 1.95, Ni1 0.78, Ni2 0.79 μB.", "The crystal and its order are cubic, so to second order in the coupling no direction is favoured. The fourth-order constant that is left isn't calculated. In a metal it is usually some hundredths of a MJ/m³, but can be much more where an atom has a large orbital moment."]}, "run_times": {"this_property": ["r²SCAN single point with force-theorem magnetic anisotropy (8 atoms, 432 k-points, spin-polarised): 1.8 min on 4 vCPUs (AMD EPYC)."]}}